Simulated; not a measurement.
{"formula": "Ca3Ce2PuN6", "space_group": "C2/m", "property": "orbital make-up of the electronic states", "method": {"name": "r²SCAN, with Löwdin's projections of the states", "program": "our DFT code", "known_error": "In our tests on 61 crystals, our DFT code and VASP agreed within 0.05 eV on a centre and 1 point on a share nine times in ten, but another choice of orbitals often changes a share by 10 to 60% of itself, and typically moves a centre by 0.1 eV, or by 0.3 for an early metal's d and 0.7 for a metal's p."}, "notes": ["Our DFT code projects the states on free atoms' orbitals, made orthogonal by Löwdin's method, and our own script averages over energy, so counts and shares are approximate.", "A shell's centre is the mean energy of the middle 80% of its filled states, over all its element's atoms, and its marks are the means around their 10% and 90% points. Its count includes its share of the bonds, so a formally empty shell has one too.", "What a shell has below the lowest energy that is counted, as in the 2s bands of N, O and F, is left out, so its count can be short.", "Energies are from the valence-band top, and states are counted down to −12 eV. A shell may have gaps between its marks, so its centre is a mean and needn't be a level. Weight in a distant band can pull a mark far out, and the centre too.", "In reality the 5f states of Pu are much changed by spin–orbit coupling and by correlation, which are left out, so their figures are only a rough guide.", "The shares of the highest filled and the lowest empty state are means over any states that are degenerate with them. Those within 0.3 eV can differ, since a flatter band nearby can outweigh that state.", "The rest of the states lies in shells that aren't named, such as most elements' outer s, or in no orbital, as between the atoms. Most metals' empty p shells aren't projected on, so their neighbours' counts and shares take in part of that weight.", "The empty d shell of Ca is projected on for the shares, and not for the counts.", "The d shells of Ca, Ce and Pu are wide enough to take in part of the neighbours' states, so their weight in the filled states can be too high.", "These states are calculated without spin–orbit coupling, which would split Ce 4f.", "The remaining notes are on the crystal's structure and ground state.", "A partly filled 5f shell has several states in r²SCAN, and a calculation can end in one that is up to 0.1 eV per atom above the lowest, with another gap and another ranking of the magnetic orders.", "r²SCAN puts the filled 5f levels of plutonium too high and the empty ones too low, so the real gap may be much wider than r²SCAN's.", "With spin–orbit coupling a gap in r²SCAN is usually too narrow, so it needn't be nearer the real one than the gap without.", "r²SCAN can choose the wrong magnetic order, or give one to a crystal that really has none."], "caution": "The crystal's structure or ground state is in some doubt; see the notes after the results.", "values": {"filled_shells": {"Ce 5d": {"electrons_per_atom": 1.7, "centre_eV": -2.47, "lower_mark_eV": -3.5, "upper_mark_eV": -1.3}, "Ce 4f": {"electrons_per_atom": 0.9, "centre_eV": -1.41, "lower_mark_eV": -2.6, "upper_mark_eV": -0.4}, "Pu 6d": {"electrons_per_atom": 1.7, "centre_eV": -2.53, "lower_mark_eV": -3.7, "upper_mark_eV": -1.5}, "Pu 5f": {"electrons_per_atom": 4.9, "centre_eV": -1.12, "lower_mark_eV": -2.4, "upper_mark_eV": -0.2}, "N 2p": {"electrons_per_atom": 4.2, "centre_eV": -2.0, "lower_mark_eV": -3.2, "upper_mark_eV": -1.0}}, "shares_within_0.3_eV_of_the_valence_band_top_percent": {"Pu 5f": 59, "N 2p": 22, "Ce 4f": 10, "Ca 3d": 3, "Ce 5d": 3, "the rest": 2}, "shares_within_0.3_eV_of_the_conduction_band_bottom_percent": {"Ce 4f": 64, "Pu 5f": 24, "Ca 3d": 4, "Ce 5d": 3, "N 2p": 2, "Pu 6d": 1, "the rest": 1}, "shares_of_the_highest_filled_state_percent": {"Pu 5f": 37, "N 2p": 36, "Ce 4f": 22, "Ce 5d": 1, "the rest": 3}, "shares_of_the_lowest_empty_state_percent": {"Pu 5f": 49, "Ce 4f": 31, "Ce 5d": 8, "Ca 3d": 6, "N 2p": 4, "Pu 6d": 1, "the rest": 2}, "other_spins_edge_below_the_valence_band_top_eV": 0.84, "other_spins_edge_above_the_conduction_band_bottom_eV": 0.14, "top_and_bottom_have_opposite_spins": false}, "structure": {"cell": {"a": 6.14, "b": 10.638, "c": 6.046, "beta": 109.64}, "sites": [["Ca", "2a", 0, 0, 0], ["Ca", "4g", 0, 0.3334, 0], ["Ce", "4h", 0, 0.1678, 0.5], ["Pu", "2d", 0, 0.5, 0.5], ["N", "4i", 0.2489, 0, 0.7179], ["N", "8j", 0.2395, 0.3353, 0.7228]], "relaxed_in": "r²SCAN", "starting_structure": "a calculated one from the Alexandria database"}, "ground_state": {"method": "r²SCAN", "program": "our DFT code", "energy_above_hull_meV_per_atom": 0, "magnetic_order": "ferromagnetic", "kind_of_order_is_decided_in_this_method": false}, "notes_on_the_results": {"notes": ["The remaining notes are on the crystal's structure and ground state.", "The ground state's moments on plutonium are the spins alone, without the orbital moments that spin–orbit coupling brings. The real moments on plutonium, and their order, may be quite different, or they may vanish.", "The magnetic order is undecided, since the lowest states are too close to rank with confidence.", "The gap depends on the order: in r²SCAN and on the same k-points, another state, with opposed spins and no net moment, has a gap that is 0.08 eV wider."]}, "run_times": {"this_property": ["Our DFT code, r²SCAN single point with density of states, 2 runs (12 atoms, 180 k-points, 1,210-point k-mesh for the density of states, spin-polarised): 1.7 to 1.9 min each on 16 vCPUs (Intel Xeon).", "Of these, the runs added for the analysis of the shells (methods run: r²SCAN) used 27 vCPU-minutes.", "Of these, the runs added for the analysis of the band edges (methods run: r²SCAN) used 31 vCPU-minutes.", "A calculation may also rest on runs that weren't added for it."]}}